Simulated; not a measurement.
{"formula": "Ag2BeSnTe4", "space_group": "I-42m", "property": "lattice thermal conductivity", "of": {"temperature_K": 300}, "method": {"name": "the phonons' Boltzmann equation with three-phonon, four-phonon and isotope scattering but none by electrons, and wave-like tunnelling between branches, on forces from r²SCAN+rVV10", "program": "The DFT code, phono3py 4.13 and FourPhonon 1.3, with our own scripts for the force constants", "known_error": "In our test of r²SCAN near 300 K on 44 crystals that are bonded in three dimensions, it lay typically 13% above single crystals' measured values and 50% above polycrystals', and one in ten was off by a factor of 2. None of those was a metal or a magnet, or held hydrogen."}, "notes": ["The crystal is taken as perfectly ordered, and any mixing of its elements on one kind of site, as in a solid solution, would usually lower the conductivity, and greatly if their masses differ widely.", "The conductivity is a mean over directions, for the perfect lattice as it is at 0 K, whether or not that survives to this temperature.", "The force constants were fitted to the forces in 140 randomly displaced supercells, without the long-range forces of Born charges, which need a gap.", "The strongest bonds set the cubic forces' share, which says little of a loosely held atom.", "The carriers' medians are weighted by the heat that each mode carries, and that of the free path needn't be the product of the other two. These medians follow whichever modes still carry the heat, so more scattering can raise them.", "Branches are counted from the lowest at each wavevector.", "The phonons' mesh has 1,210 wavevectors, and a listed mode's share of the heat is that of all its equivalent wavevectors together. The modes nearest Γ also stand for the longer waves that the mesh misses, so their shares, and those of the lowest frequencies, depend on the mesh. The four-phonon rates are sampled at random, so the lifetime and share of a mode that is scattered mostly that way can be far off.", "Tunnelling between branches is in the conductivity, and is left out of the shares of the heat and of the medians.", "The grains' walls are taken to scatter every phonon. The values by axis within one grain have the bulk crystal's tunnelling.", "The heat capacity and the diffusivity too are the vibrations' alone.", "The supercells' electrons are smeared by 0.2 eV, which weakens any anomaly that comes from the Fermi surface.", "Wavevectors q are in the reciprocal axes of the conventional cell.", "The values leave out spin–orbit coupling.", "The remaining notes are on the crystal's structure and ground state.", "r²SCAN+rVV10 puts Cu's and Ag's filled d levels too high, so such a compound's gap is typically 0.6 to 1.1 eV too narrow, and can close."], "caution": "Some of these results are doubtful; see the notes after them.", "values": {"conductivity_W_per_m_K": 2.0, "conductivity_by_axis_W_per_m_K": {"a": 2.2, "b": 2.2, "c": 1.5}, "isotopically_pure_conductivity_W_per_m_K": 2.0, "conductivity_in_100_nm_grains_W_per_m_K": 1.2, "conductivity_by_axis_within_one_100_nm_grain_W_per_m_K": {"a": 1.4, "b": 1.4, "c": 0.88}, "frequency_below_which_heat_is_carried_in_100_nm_grains_cm-1": {"50%": 35, "90%": 64}, "percent_of_heat_by_the_lowest_three_branches_in_100_nm_grains": 54, "lattice_thermal_diffusivity_mm2_per_s": 1.5, "isochoric_heat_capacity_MJ_per_m3_K": 1.32, "heat_carriers": {"median_free_path_nm": 40, "median_speed_km_per_s": 1.4, "median_lifetime_ps": 24, "percent_of_heat_capacity_that_carries_half_the_heat": 0.92}, "frequency_below_which_heat_is_carried_cm-1": {"50%": 25, "90%": 58}, "percent_of_heat_by_frequency_cm-1": {"0 to 10": 14, "10 to 20": 25, "20 to 30": 19, "30 to 40": 16, "40 to 50": 11, "50 to 60": 6, "60 to 70": 4, "over 70": 5}, "percent_of_heat_by_branch": {"1": 21, "2": 27, "3": 21, "4": 6, "5": 6, "6": 5, "7 to 24": 14}, "modes_that_carry_the_most_heat": [{"branch": 3, "at": "q = (1/11, 0, 0)", "equivalent_wavevectors": 4, "frequency_cm-1": 16, "speed_km_per_s": 3.1, "lifetime_ps": 98, "percent_of_heat": 5.3}, {"branch": 2, "at": "q = (1/11, 0, 0)", "equivalent_wavevectors": 4, "frequency_cm-1": 10, "speed_km_per_s": 1.8, "lifetime_ps": 180, "percent_of_heat": 3.4}, {"branch": 3, "at": "q = (1/11, 0, 1/5)", "equivalent_wavevectors": 8, "frequency_cm-1": 24, "speed_km_per_s": 3.1, "lifetime_ps": 34, "percent_of_heat": 3.3}, {"branch": 1, "at": "q = (1/11, 0, 1/5)", "equivalent_wavevectors": 8, "frequency_cm-1": 10, "speed_km_per_s": 1.3, "lifetime_ps": 190, "percent_of_heat": 3.0}, {"branch": 1, "at": "q = (1/11, 0, 0)", "equivalent_wavevectors": 4, "frequency_cm-1": 9, "speed_km_per_s": 1.7, "lifetime_ps": 190, "percent_of_heat": 2.9}, {"branch": 2, "at": "q = (1/11, 1/11, 0)", "equivalent_wavevectors": 4, "frequency_cm-1": 13, "speed_km_per_s": 1.9, "lifetime_ps": 150, "percent_of_heat": 2.5}, {"branch": 3, "at": "q = (0, 0, 1/5)", "equivalent_wavevectors": 2, "frequency_cm-1": 17, "speed_km_per_s": 3.3, "lifetime_ps": 74, "percent_of_heat": 2.4}, {"branch": 2, "at": "q = (1/11, 0, 1/5)", "equivalent_wavevectors": 8, "frequency_cm-1": 13, "speed_km_per_s": 1.6, "lifetime_ps": 82, "percent_of_heat": 2.2}], "heat_capacity_weighted_anharmonic_linewidth_percent_of_frequency": 2.8, "cubic_forces_at_classical_thermal_displacements_percent_of_harmonic": 23, "four_phonon_percent_of_heat_carrying_phonons_scattering": 25, "tunnelling_percent_of_conductivity": 4}, "structure": {"cell": {"a": 6.051, "c": 13.025}, "sites": [["Ag", "4d", 0, 0.5, 0.25], ["Be", "2a", 0, 0, 0], ["Sn", "2b", 0, 0, 0.5], ["Te", "8i", 0.226, 0.226, 0.1182]], "relaxed_in": "r²SCAN+rVV10", "starting_structure": "a calculated one, made by putting other elements into a structure from the Materials Project or the Crystallography Open Database and relaxing it with the learned potential PET-OMat"}, "ground_state": {"method": "r²SCAN+rVV10", "program": "dft", "energy_above_hull_meV_per_atom": 59, "magnetic_order": "none"}, "notes_on_the_results": {"notes": ["In r²SCAN+rVV10 the crystal has no gap, or one of under 0.1 eV. Heat that electrons carry, which is most of a good metal's, is left out, and so is their scattering of phonons. In our test, InAs, InSb and black phosphorus, whose calculated gaps are under 0.1 eV, came within 13% of their measured conductivities. Cu, TiC and θ-TaN came within 15% of the lattice's part in published calculations that have that scattering, but W was 4 times as high. Al was about 2 to 3.5 times as high as published even without it. TiN, HfN, TaC and NbC, which were checked for their high values, were 4 to 9 times as high as published lattice parts.", "The conductivity would be 36% higher without four-phonon scattering, and unchanged in the relaxation-time approximation.", "Our own correction for the longest sound waves, which phono3py's mesh samples poorly, gives 13% of the conductivity.", "Tunnelling isn't calculated again for the mean values without four-phonon scattering, with one isotope of each element and in grains, but is held at 0.08 W/(m K).", "By the fitted force constants, the lowest optical mode at Γ is 36 cm⁻¹, moving the atoms mostly perpendicular to c, with 47% of its kinetic energy on Te, 32% on Ag and 20% on Sn; and the lowest mode of the waves that double the cell, at q = (1/2, 1/2, 0), is 19 cm⁻¹, moving the atoms mostly perpendicular to c, with 56% of its kinetic energy on Ag and 44% on Te. Under 40 cm⁻¹ the fit can be off by tens of cm⁻¹, and can hide a weak instability.", "A separate calculation of its harmonic spectrum, by frozen waves, found no imaginary mode at its own wavevectors."]}, "run_times": {"this_property": ["Drawing of randomly displaced supercells: 1 s on 4 vCPUs (AMD EPYC).", "r²SCAN+rVV10 single point, 144 runs: from 15 s (32 atoms, 16 k-points) to 1.7 min (40 atoms, 60 k-points) on 16 vCPUs (AMD EPYC), summing to 77 min.", "phono3py and FourPhonon, phonon Boltzmann transport with three-phonon scattering and randomly sampled four-phonon processes, after a fit of force constants to given forces (8 atoms, 1,210 three-phonon q-points): 2.2 min on 16 vCPUs (AMD EPYC).", "Together these used 21 vCPU-hours."]}}